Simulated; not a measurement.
{"formula": "In2AlN3", "space_group": "Cmc2_1", "property": "large polarons", "method": {"name": "r²SCAN, by Fröhlich's model and Feynman's solution of it, from the band masses, the Born charges and the vibrations at Γ", "program": "dft", "known_error": "In our tests on six simple semiconductors and halides, the electrons' coupling lay within 20% of the value that follows from measurements in five (listed by Devreese, arXiv:cond-mat/0004497) and was half of it in CuCl (whose measured phonon we took from memory), and holes, edges of d or f bands and compounds of Pb, Bi or Po weren't tested."}, "notes": ["Spin–orbit coupling is left out. Where the edge is made of the p, d or f levels of In, it can change a mass severalfold, and the other values change with the mass.", "Masses are in electron masses, at the polar phonons' energy from each band edge, and α is the Fröhlich coupling. The model leaves out short-range forces, which can trap a carrier whatever its α.", "Here k is in the reciprocal vectors of the cell that is given.", "The remaining notes are on the crystal's structure and ground state.", "The gap in r²SCAN is typically 20 to 30% too narrow, by our tests."], "caution": "Some of these results are doubtful; see the notes after them.", "structure": {"cell": {"a": 10.206, "b": 5.874, "c": 5.442}, "sites": [["In", "8b", 0.1619, 0.1736, 0], ["Al", "4a", 0, 0.341, 0.4976], ["N", "4a", 0, 0.3681, 0.1487], ["N", "8b", 0.1512, 0.1817, 0.601]], "relaxed_in": "r²SCAN", "starting_structure": "a calculated one from the Alexandria database"}, "values": {"electron_frohlich_coupling": 0.39, "electron_polaron_binding_meV": 31, "electron_polaron_mass_m_e": 0.17, "hole_frohlich_coupling": 1.27, "hole_polaron_binding_meV": 101, "hole_polaron_mass_m_e": 2.3, "mean_longitudinal_polar_phonon_meV": 78}, "ground_state": {"method": "r²SCAN", "program": "dft", "energy_above_hull_meV_per_atom": 12, "magnetic_order": "none"}, "notes_on_the_results": {"notes": ["ε∞ is 6.09 and ε₀ is 11.0, and 1/ε∞ − 1/ε₀, as a mean over directions, is 0.0735. The longitudinal polar modes that screen most lie between 41 and 93 meV.", "Electrons, at Γ: the conductivity mass is 0.16, and α uses ⟨√m⟩² = 0.16. Summed over the polar modes, α is 0.39, and with a mean phonon of 78 meV the length √(ħ/2mω) is 17.5 Å. The polaron is bound by 30.7 meV, and its mass is 0.17.", "Holes, at Γ: the conductivity mass is 1.9, and α uses ⟨√m⟩² = 1.7, over 2 bands. Summed over the polar modes, α is 1.27, and with a mean phonon of 78 meV the length √(ħ/2mω) is 5.4 Å. That is only a few atomic spacings, so the model's values are rough. The polaron is bound by 101 meV, and its mass is 2.3. Another valley at a point near k = (1, 0.33, 0), 0.13 eV further from the gap, is left out.", "With so narrow a calculated gap, ε∞ and a light band's mass can be far off, and the polarons' values with them."]}, "run_times": {"this_property": ["r²SCAN DFPT Γ-point phonons, permittivity and Born charges with their ground state (12 atoms, 144 k-points, 576-point k-mesh for the density and further k-points of its own for the field's response): 8.1 min on 4 vCPUs (Intel Xeon 6975P-C).", "r²SCAN single point with band energies, 4 runs (12 atoms, 72 k-points): from 6 s (bands at 7 k-points) to 13 s (bands at 56 k-points) on 4 vCPUs (AMD EPYC), summing to 34 s.", "Together these used 35 vCPU-minutes."]}}